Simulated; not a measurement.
{"material": "amorphous SiO₂/largely crystalline HfO₂ with an oxide layer of 75% Ti and 25% Pm", "family": "dipole layers between amorphous silica and largely crystalline hafnia", "design": {"dopant": "Ti", "codopant": "Pm", "share": 25}, "added_cations_1e14_per_cm2": {"Pm": 1.81, "Ti": 5.44}, "method": "Learned potentials made this structure. NEP89 quenched the two films, and PET-MAD relaxed them, and then, with every mass set to 25 u, melted the middle of the stack at 5000 K, held it at 3200 K for 4.5 ps, cooled it to 1400 K in 9 ps and then to 100 K, and relaxed it. r²SCAN in our DFT code at 500 eV (PAW, Γ point, dipole correction) then relaxed it for up to 12 steps, towards 0.12 eV/Å. Atoms tagged 0 stayed where the potentials put them, and those tagged 2 moved as one body. The undoped stacks' and crystalline oxides' values were calculated beforehand in our DFT code, with the same PAW files. A threshold shift is the vacuum step of a blank, which is the same stack with a layer of HfO₂, less this stack's. The learned potential is poor for open 4f shells, so it melted La in place of Pm, and only the DFT relaxation tells the two apart. There Pm is trivalent, with its 4f electrons held in the core, so their levels are left out of the gap.", "check_against_measurements": "This method missed its check: for six elements, differences between mean shifts were 0.32 V off, where 0.25 was allowed and predicting no change gives 0.44. That supports a large change's direction, and not its size. The other quantities are unchecked. No measured shift was compared for Pm. Measured with Ti alone, in other stacks: about +0.25 V for 1 nm of its oxide (Maeng et al., Applied Physics Letters 96, 082905, 2010).", "limits": "There is no silicon channel, gate metal or fixed charge, and the layer was put at the interface by hand. The potentials have no explicit long-range electrostatics. PET-MAD's energies favour large dipoles more than r²SCAN's do, so it probably exaggerates differences between layers. The slab's free faces can set its gap. The melt's height is fixed by an assumed volume for each oxide, which the added thickness mostly repeats.", "note": "This is one small glass. Its step scatters from glass to glass by 0.6 to 1.2 V, depending on the layer, so only the mean of many is a prediction. A state's shares are as our DFT code divides it among the atoms, and another division would give other shares.", "caution": "Some of these results are doubtful; see the notes after them.", "zero_of_the_shifts": "The blank only adds HfO₂ to HfO₂, which should shift nothing, yet its vacuum step lies 0.26 ± 0.05 V from that of the stack with no layer, for an unknown cause. So the zero of these shifts is unsure by about that much, and those from the blank were mostly more negative than the measured ones. This layer's mean shift is negative from the blank and positive from the stack with no layer, so the calculation doesn't show which way it moves a threshold.", "threshold_shift_of_all_cells_V": {"mean": -0.133, "standard_error": 0.073, "cells": 127, "mean_from_the_stack_with_no_layer": 0.135}, "r2SCAN": {"vacuum_step_hafnia_less_silica_eV": -1.004, "slab_gap_eV": 2.851, "highest_filled_state_shares": {"Si": 0.0, "O": 0.95, "Hf": 0.05, "Pm": 0.0, "Ti": 0.0}, "lowest_empty_state_shares": {"Si": 0.01, "O": 0.22, "Hf": 0.02, "Pm": 0.01, "Ti": 0.75}, "threshold_shift_V": -0.849, "largest_force_left_eV_per_angstrom": 0.07, "dopants": {"Pm": {"effective_coordination_number": 4.9, "oxygen_bond_angstrom": 2.371, "share_of_its_oxygens_on_Si": 0.36, "share_of_its_oxygens_on_Hf": 0.55}, "Ti": {"effective_coordination_number": 4.31, "oxygen_bond_angstrom": 1.876, "share_of_its_oxygens_on_Si": 0.38, "share_of_its_oxygens_on_Hf": 0.5}}, "Si_O_Si_bridges": 43, "oxygens_on_one_Si": 10, "O_O_bonds": 0}, "structure_from_the_learned_potentials": {"cell_angstrom": [10.5, 10.5, 29.0], "elements": "Si Si Si O O O O O Si O O O O O O O O O Si O Si O O O Si O O O O O Si O Si O O Si Si O Si Si Si O O O Si O O O Si O O Si O Si Si O O O O O O O O Si O O O Si Si O Si Si Hf O O Hf Hf O Hf O O O O O O Hf O Hf O Hf Hf O O Hf Hf O O O O Hf O O Hf O O O O Hf Hf Hf O Hf O O O O O Hf O O O O O Hf O Hf Hf O Hf O O O Hf O Hf O O O O O Hf O O O O O O O O O O Pm O Ti O O O O Ti Ti Pm O Ti Ti Ti O O", "tags": "10100011001001011011010010101011010110001111011001101101000110010101100012212221222112122222121212221112112111221111212111212122111122222121112111111111111111111111111", "positions_angstrom": [[4.513, 6.871, 11.033], [5.356, 6.507, 5.878], [5.611, 1.526, 9.24], [4.18, 5.397, 5.717], [1.628, 4.806, 5.645], [1.114, 8.47, 7.812], [6.096, 0.016, 9.656], [4.975, 4.175, 12.497], [8.049, 5.33, 6.09], [6.78, 2.412, 8.543], [10.1, 10.384, 12.058], [6.089, 2.103, 6.026], [2.906, 4.525, 7.941], [1.265, 1.743, 12.7], [0.042, 10.028, 6.013], [9.184, 2.009, 13.295], [5.496, 6.824, 12.308], [6.75, 5.894, 5.285], [2.966, 5.588, 9.161], [5.892, 9.504, 12.186], [1.043, 8.726, 6.22], [5.272, 7.855, 9.93], [2.514, 9.02, 5.661], [9.442, 9.755, 8.346], [0.539, 1.792, 9.532], [4.476, 9.098, 7.564], [3.065, 7.459, 11.509], [7.927, 3.803, 6.598], [2.111, 9.654, 12.39], [8.487, 1.21, 6.795], [8.749, 4.773, 11.158], [1.466, 0.694, 10.292], [0.017, 8.71, 8.97], [8.505, 6.244, 11.793], [3.513, 2.834, 6.004], [1.196, 0.382, 11.877], [9.138, 1.216, 11.849], [0.571, 7.324, 5.559], [4.574, 1.642, 6.377], [4.758, 7.742, 8.398], [6.068, 3.107, 11.977], [9.651, 1.866, 10.425], [5.378, 2.302, 10.684], [7.505, 3.799, 11.537], [0.358, 5.767, 5.998], [1.256, 3.197, 9.789], [0.9, 8.724, 10.329], [5.62, 6.753, 7.461], [9.351, 6.058, 8.524], [1.606, 5.609, 10.065], [8.876, 4.905, 9.545], [4.083, 9.208, 5.983], [4.21, 5.459, 10.246], [1.237, 4.297, 10.99], [9.804, 0.37, 7.217], [9.625, 7.401, 9.329], [4.896, 7.964, 5.259], [0.142, 5.61, 7.619], [4.504, 1.344, 7.982], [8.046, 8.868, 10.826], [2.366, 4.158, 12.112], [0.369, 1.413, 7.922], [4.37, 0.25, 5.56], [3.526, 4.178, 13.289], [9.456, 5.36, 5.263], [0.489, 7.518, 12.57], [3.315, 7.041, 8.564], [1.669, 8.23, 11.688], [6.878, 9.986, 10.986], [8.207, 6.273, 7.41], [3.06, 4.377, 6.318], [7.349, 2.369, 7.007], [7.759, 5.683, 16.195], [9.912, 5.226, 23.685], [6.416, 8.033, 23.74], [8.16, 0.057, 19.661], [1.166, 9.184, 23.309], [9.914, 10.476, 23.686], [8.163, 3.934, 23.314], [9.599, 6.25, 16.202], [1.164, 7.715, 21.919], [1.162, 5.19, 21.727], [2.913, 5.227, 23.681], [4.651, 3.114, 18.109], [9.955, 1.138, 20.106], [2.914, 1.351, 22.211], [8.293, 1.308, 18.033], [8.166, 9.184, 23.314], [6.411, 2.784, 23.741], [6.413, 1.348, 22.216], [1.164, 3.935, 23.309], [8.162, 2.463, 21.927], [7.955, 6.784, 18.109], [2.915, 6.601, 22.211], [8.147, 5.199, 19.525], [4.672, 10.44, 21.728], [4.609, 6.237, 18.011], [2.915, 8.037, 23.736], [4.669, 5.191, 21.729], [4.664, 3.934, 23.311], [1.356, 0.711, 15.16], [3.557, 2.819, 14.178], [0.942, 10.283, 19.704], [8.165, 7.714, 21.925], [6.964, 9.07, 19.878], [9.671, 9.208, 19.076], [8.163, 5.187, 21.731], [1.128, 4.888, 19.479], [10.13, 7.538, 17.925], [2.863, 2.154, 18.355], [4.667, 7.715, 21.923], [9.912, 1.348, 22.214], [2.849, 6.322, 20.024], [0.297, 8.563, 16.34], [2.6, 1.023, 19.954], [0.881, 0.804, 17.88], [8.163, 10.438, 21.731], [6.584, 2.502, 18.246], [6.413, 5.225, 23.688], [9.76, 3.864, 19.26], [6.33, 6.309, 20.125], [1.321, 3.39, 17.868], [1.162, 10.44, 21.727], [9.99, 2.376, 17.778], [9.917, 8.036, 23.737], [6.016, 7.854, 18.842], [4.668, 9.184, 23.312], [1.162, 2.463, 21.92], [1.771, 9.898, 16.564], [6.489, 3.918, 19.73], [6.55, 1.316, 19.91], [9.962, 6.341, 19.925], [6.415, 6.598, 22.215], [4.665, 2.465, 21.921], [9.913, 6.599, 22.212], [6.414, 10.474, 23.69], [2.915, 10.477, 23.679], [2.882, 3.806, 19.795], [2.912, 2.787, 23.735], [1.263, 6.212, 17.904], [4.64, 4.825, 19.594], [3.433, 0.722, 16.975], [9.914, 2.786, 23.738], [1.614, 8.755, 18.57], [10.255, 4.37, 11.673], [6.397, 2.228, 13.36], [9.496, 2.294, 15.823], [3.242, 5.498, 14.192], [4.162, 8.564, 19.178], [6.27, 6.75, 15.227], [0.892, 3.834, 14.72], [4.631, 1.115, 14.9], [7.756, 4.168, 17.599], [7.775, 2.558, 14.734], [5.948, 8.746, 17.029], [7.628, 0.804, 11.567], [4.969, 8.971, 14.532], [8.045, 8.256, 13.462], [0.471, 2.182, 14.37], [6.185, 8.118, 13.358], [1.27, 6.065, 15.118], [7.814, 4.301, 14.753], [9.082, 7.922, 12.044], [3.032, 7.437, 18.495], [4.925, 7.839, 15.952], [3.076, 8.073, 16.46], [6.56, 2.025, 16.05]]}, "structure_after_r2SCAN": {"cell_angstrom": [10.5, 10.5, 29.0], "elements": "Si Si Si O O O O O Si O O O O O O O O O Si O Si O O O Si O O O O O Si O Si O O Si Si O Si Si Si O O O Si O O O Si O O Si O Si Si O O O O O O O O Si O O O Si Si O Si Si Hf O O Hf Hf O Hf O O O O O O Hf O Hf O Hf Hf O O Hf Hf O O O O Hf O O Hf O O O O Hf Hf Hf O Hf O O O O O Hf O O O O O Hf O Hf Hf O Hf O O O Hf O Hf O O O O O Hf O O O O O O O O O O Pm O Ti O O O O Ti Ti Pm O Ti Ti Ti O O", "tags": "10100011001001011011010010101011010110001111011001101101000110010101100012212221222112122222121212221112112111221111212111212122111122222121112111111111111111111111111", "positions_angstrom": [[4.506, 6.857, 10.97], [5.356, 6.507, 5.878], [5.591, 1.523, 9.214], [4.18, 5.397, 5.717], [1.628, 4.806, 5.645], [1.114, 8.47, 7.812], [5.986, -0.008, 9.632], [4.901, 4.189, 12.486], [8.049, 5.33, 6.09], [6.78, 2.412, 8.543], [10.049, 10.37, 11.932], [6.089, 2.103, 6.026], [2.906, 4.525, 7.941], [1.166, 1.823, 12.501], [0.042, 10.028, 6.013], [9.043, 2.021, 13.061], [5.616, 6.734, 12.112], [6.75, 5.894, 5.285], [2.934, 5.589, 9.151], [5.86, 9.558, 12.212], [1.043, 8.726, 6.22], [5.265, 7.874, 9.911], [2.514, 9.02, 5.661], [9.442, 9.755, 8.346], [0.584, 1.804, 9.5], [4.476, 9.098, 7.564], [3.092, 7.468, 11.512], [7.927, 3.803, 6.598], [2.081, 9.694, 12.362], [8.487, 1.21, 6.795], [8.696, 4.775, 11.145], [1.452, 0.629, 10.208], [0.017, 8.71, 8.97], [8.538, 6.237, 11.828], [3.513, 2.834, 6.004], [1.145, 0.39, 11.8], [9.086, 1.193, 11.656], [0.571, 7.324, 5.559], [4.574, 1.642, 6.377], [4.758, 7.742, 8.398], [5.96, 3.131, 11.866], [9.65, 1.878, 10.29], [5.253, 2.362, 10.581], [7.4, 3.834, 11.446], [0.358, 5.767, 5.998], [1.349, 3.166, 9.866], [0.884, 8.668, 10.347], [5.62, 6.753, 7.461], [9.351, 6.058, 8.524], [1.571, 5.603, 10.051], [8.855, 4.917, 9.537], [4.083, 9.208, 5.983], [4.183, 5.441, 10.215], [1.218, 4.312, 11.022], [9.804, 0.37, 7.217], [9.612, 7.41, 9.312], [4.896, 7.964, 5.259], [0.142, 5.61, 7.619], [4.504, 1.344, 7.982], [7.948, 8.806, 10.802], [2.28, 4.374, 12.231], [0.369, 1.413, 7.922], [4.37, 0.25, 5.56], [3.5, 4.231, 13.346], [9.456, 5.36, 5.263], [0.548, 7.504, 12.631], [3.315, 7.041, 8.564], [1.686, 8.228, 11.701], [6.791, 9.948, 10.946], [8.207, 6.273, 7.41], [3.06, 4.377, 6.318], [7.349, 2.369, 7.007], [7.499, 5.536, 15.729], [9.5, 5.064, 23.148], [6.003, 7.871, 23.204], [7.75, -0.13, 19.142], [0.754, 9.022, 22.773], [9.502, 10.314, 23.15], [7.751, 3.772, 22.777], [9.327, 6.096, 15.71], [0.752, 7.552, 21.382], [0.75, 5.028, 21.19], [2.501, 5.064, 23.144], [4.28, 2.938, 17.639], [9.594, 1.003, 19.532], [2.502, 1.189, 21.674], [7.886, 1.128, 17.554], [7.754, 9.021, 22.777], [5.999, 2.622, 23.205], [6.001, 1.185, 21.679], [0.751, 3.772, 22.772], [7.749, 2.301, 21.391], [7.598, 6.649, 17.578], [2.503, 6.438, 21.674], [7.735, 5.064, 19.019], [4.26, 10.278, 21.192], [4.146, 5.976, 17.485], [2.503, 7.874, 23.2], [4.257, 5.029, 21.192], [4.252, 3.772, 22.774], [0.947, 0.589, 14.76], [3.444, 2.837, 14.154], [0.575, 10.074, 19.189], [7.752, 7.551, 21.388], [6.529, 8.922, 19.176], [9.289, 9.054, 18.586], [7.751, 5.025, 21.194], [0.757, 4.699, 18.99], [9.756, 7.387, 17.452], [2.513, 1.953, 17.849], [4.254, 7.553, 21.386], [9.5, 1.186, 21.677], [2.422, 6.124, 19.512], [-0.074, 8.413, 15.848], [2.234, 0.831, 19.442], [0.574, 0.591, 17.4], [7.751, 10.276, 21.194], [6.206, 2.346, 17.802], [6.001, 5.062, 23.151], [9.362, 3.711, 18.849], [5.919, 6.152, 19.568], [0.934, 3.167, 17.469], [0.75, 10.278, 21.19], [9.641, 2.145, 17.528], [9.505, 7.874, 23.2], [5.561, 7.651, 18.218], [4.255, 9.022, 22.775], [0.75, 2.301, 21.383], [1.425, 9.73, 16.059], [6.11, 3.747, 19.282], [6.15, 1.143, 19.434], [9.572, 6.198, 19.398], [6.003, 6.436, 21.678], [4.252, 2.303, 21.385], [9.501, 6.437, 21.676], [6.002, 10.312, 23.153], [2.503, 10.315, 23.143], [2.506, 3.607, 19.317], [2.5, 2.624, 23.198], [0.884, 6.015, 17.39], [4.248, 4.618, 19.092], [3.127, 0.528, 16.435], [9.502, 2.624, 23.202], [1.208, 8.535, 18.077], [10.203, 4.325, 11.636], [6.213, 2.058, 13.093], [9.229, 2.204, 15.537], [3.355, 5.579, 14.305], [3.73, 8.336, 18.656], [6.121, 6.606, 14.721], [0.72, 3.851, 14.55], [4.444, 0.972, 14.51], [7.353, 4.042, 17.149], [7.568, 2.379, 14.474], [5.291, 8.3, 16.389], [7.599, 0.791, 11.337], [4.485, 8.525, 14.012], [8.035, 8.291, 13.427], [0.239, 2.227, 14.153], [6.132, 7.997, 13.26], [0.973, 6.114, 14.8], [7.525, 4.102, 14.351], [9.043, 7.958, 12.032], [2.61, 7.195, 17.966], [4.322, 7.262, 15.287], [2.562, 7.783, 15.915], [6.221, 1.794, 15.676]]}, "notes_on_the_results": {"known_limit": "Where our DFT code holds a lanthanide's 4f shell in the core, it uses pslibrary's PAW files with an added f projector. That projector was set by agreement with VASP, so a repeat in VASP isn't wholly independent. "}, "run_times": ["melt and quench of 2 cells with the learned potential PET-MAD, 64 runs (167 atoms): 2,032 to 8,424 s each on 4 vCPUs (AMD EPYC, Intel Xeon).", "r²SCAN relaxation in our DFT code, 128 runs (167 atoms): 123 to 1,285 s each on 16 vCPUs (AMD EPYC, Intel Xeon).", "HSE06 single point in our DFT code, 4 runs (167 atoms): 502 to 1,219 s each on 16 vCPUs (AMD EPYC, Intel Xeon)."]}